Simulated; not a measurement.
{"formula": "LiLa2VO6", "space_group": "P-1", "property": "Seebeck coefficient against doping and temperature", "of": {"carriers": "electrons"}, "method": {"name": "Boltzmann equation at a constant relaxation time, on r²SCAN's bands with spin–orbit coupling", "program": "The DFT code and BoltzTraP2 26.3.1", "known_error": "In our only tests with gaps over 1 eV in r²SCAN, on three oxides and TiCoSb, whose gaps reach 2.2 eV, it fell short of all 14 measured coefficients, typically by a third. Our checks add no k-points between the lines that a note describes, so a value can occasionally be off by several times what they show, above all where many bands cross near an edge, as in a supercell."}, "notes": ["Each mass is that of one parabolic band with as many electrons and the same conductivity or Seebeck coefficient.", "The values without an axis are for grains of all orientations side by side. In so low a symmetry the axes are the conductivity's principal ones, which are found anew at each doping and temperature.", "While one sign of carrier conducts, the coefficient depends on how the relaxation time changes with energy, and not on its length. The second set of values has scattering in proportion to the density of states, which in doped crystals missed measurements by more, nearly always falling short, and sometimes had the wrong sign.", "Doping only moves the Fermi level in the static crystal's bands, which is crude at 10²¹ per cm³. Phonon drag and polarons are left out, and whether the crystal can be so doped or so heated isn't calculated.", "The remaining notes are on the crystal's structure and ground state.", "In a chromate or an alkali metal's vanadate, the gap in r²SCAN can be too wide, as four were by 15 to 23% in our tests."], "caution": "Some of these results are doubtful; see the notes after them.", "structure": {"cell": {"a": 5.822, "b": 5.81, "c": 8.52, "alpha": 98.07, "beta": 100.77, "gamma": 92.75}, "sites": [["Li", "2i", 0.1648, 0.1644, 0.5003], ["La", "2i", 0.2098, 0.475, 0.8511], ["La", "2i", 0.2951, 0.0393, 0.1498], ["V", "2i", 0.2903, 0.6787, 0.4394], ["O", "2i", 0.0045, 0.7497, 0.9978], ["O", "2i", 0.0746, 0.8569, 0.3668], ["O", "2i", 0.1721, 0.4017, 0.3591], ["O", "2i", 0.3435, 0.7261, 0.6441], ["O", "2i", 0.4737, 0.2405, 0.6387], ["O", "2i", 0.4934, 0.248, 0.9929]], "relaxed_in": "r²SCAN", "starting_structure": "a measured one from the Crystallography Open Database"}, "values": {"net_doping_per_cm3": [1e+18, 1e+19, 1e+20, 1e+21], "seebeck_coefficient_microvolt_per_K": {"300 K": [-782, -584, -385, -187], "600 K": [-826, -628, -429, -229], "900 K": [-846, -647, -449, -248]}, "seebeck_coefficient_with_scattering_by_density_of_states_microvolt_per_K": {"300 K": [-761, -563, -365, -174], "600 K": [-822, -624, -425, -227], "900 K": [-848, -649, -451, -251]}, "seebeck_coefficient_by_axis_microvolt_per_K": {"best conducting": {"300 K": [-783, -585, -386, -188], "600 K": [-826, -628, -429, -229], "900 K": [-846, -647, -448, -248]}, "second": {"300 K": [-788, -590, -392, -194], "600 K": [-831, -632, -434, -234], "900 K": [-850, -651, -453, -252]}, "third": {"300 K": [-751, -552, -354, -154], "600 K": [-801, -602, -404, -204], "900 K": [-826, -628, -429, -229]}}, "conductivity_over_relaxation_time_1e18_per_ohm_m_s": {"300 K": [0.0018, 0.018, 0.18, 1.6], "600 K": [0.0011, 0.011, 0.11, 0.98], "900 K": [0.00074, 0.0074, 0.073, 0.7]}, "conductivity_over_relaxation_time_by_axis_1e18_per_ohm_m_s": {"best conducting": {"300 K": [0.0029, 0.029, 0.29, 2.6], "600 K": [0.0017, 0.017, 0.17, 1.6], "900 K": [0.0012, 0.012, 0.12, 1.1]}, "second": {"300 K": [0.002, 0.02, 0.19, 1.8], "600 K": [0.0012, 0.012, 0.12, 1.1], "900 K": [0.00087, 0.0087, 0.086, 0.82]}, "third": {"300 K": [0.0005, 0.005, 0.049, 0.41], "600 K": [0.00024, 0.0024, 0.023, 0.21], "900 K": [0.00015, 0.0015, 0.015, 0.14]}}, "fermi_level_above_the_conduction_band_bottom_eV": {"300 K": [-0.19, -0.13, -0.07, 0.0], "600 K": [-0.42, -0.3, -0.18, -0.06], "900 K": [-0.67, -0.49, -0.31, -0.13]}, "conductivity_mass_in_electron_masses": {"300 K": [16, 16, 16, 18], "600 K": [27, 27, 27, 29], "900 K": [38, 38, 38, 40]}, "seebeck_mass_in_electron_masses": {"300 K": [9.3, 9.3, 9.3, 8.6], "600 K": [6.6, 6.6, 6.5, 6.1], "900 K": [5.1, 5.1, 5.1, 4.8]}, "highest_power_factor_over_relaxation_time_1e10_W_per_m_K2_s": {"300 K": 5.6, "600 K": 5.2, "900 K": 4.3}, "doping_at_that_power_factor_per_cm3": {"300 K": 1e+21, "600 K": 1e+21, "900 K": 1e+21}, "seebeck_coefficient_at_that_power_factor_microvolt_per_K": {"300 K": -191, "600 K": -229, "900 K": -248}, "gap_of_these_bands_eV": 3.31}, "ground_state": {"method": "r²SCAN", "program": "dft", "energy_above_hull_meV_per_atom": 0, "magnetic_order": "none"}, "notes_on_the_results": {"notes": ["The electrons are so heavy that they may hop rather than move in bands, which the calculation assumes.", "The bands have a gap of 3.31 eV, against a gap of 3.32 eV without spin–orbit coupling. r²SCAN puts empty f bands too low and filled ones too high, so these results would be unreliable if the narrow f bands of La lay near a band edge, which this calculation doesn't tell.", "Within 0.3 eV of their bottom, the conduction bands have minima at the zone-boundary point k = (0, 0.5, 0) (one valley), at the zone-boundary point k = (0.5, 0, −0.5) (one valley), at a point near k = (0.21, 0.25, −0.5) (2 valleys, 0.07 eV higher), at Γ (one valley, 0.18 eV higher) and further off at other points. Here k is in the reciprocal axes of the conventional cell. Valleys with a barrier of under 15 meV between them count as one. Where two bands cross, the interpolation can make the crossing look like a valley.", "The sums count the calculated bands' states within 1.2 eV of the band edges, with BoltzTraP2's limit on the Fermi function's argument (fd._FD_XMAX) set to 60. For the second set, our script finds the mean squared velocity at each energy in bins of 0.005 meV, on up to eight randomly shifted k-meshes.", "BoltzTraP2 interpolated the bands from 955 k-points that symmetry leaves distinct, and misses further points near the edges by about 1 meV. The crystal's lattice planes lie up to 8.3 Å apart, so each k-point near a band edge was put on a line of 16 across the zone, at right angles to those planes. As a check, the sums were repeated with lines of half as many, and with a Fourier series that is smoother from one line to the next, each time with other random shifts. That changes the given tables of Seebeck coefficients and conductivities by 1% or less, with a coefficient's size taken as at least 86 μV/K and at most 500.", "The highest power factor is sought among the dopings of 10¹⁷ to 10²¹ per cm³ that give the coefficient the carriers' own sign, and leave the Fermi level within 0.5 eV of the gap. At 600 and 900 K it is still rising at one of those limits."]}, "run_times": {"this_property": ["r²SCAN+SOC single point with band energies, 3 runs (20 atoms, 36 k-points): from 46 s (bands at 82 k-points) to 77 s (bands at 150 k-points) on 16 vCPUs (AMD EPYC), summing to 3.3 min.", "r²SCAN+SOC single point with band energies, 3 runs (20 atoms, 36 k-points, bands at 205 k-points): 2.7 to 5.0 min each on 16 vCPUs (Intel Xeon), summing to 11 min.", "BoltzTraP2, band interpolation and Boltzmann transport, 3 runs (20 atoms, 16 bands): from 30 s (479 irreducible k-points) to 37 s (955 irreducible k-points) on 4 vCPUs (AMD EPYC), summing to 97 s.", "BoltzTraP2, band interpolation and search for valleys (20 atoms, 16 bands, 346 irreducible k-points): 2 s on 4 vCPUs (Intel Xeon).", "Together these used 3.9 vCPU-hours."]}}